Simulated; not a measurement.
{"formula": "ZrAgIn", "space_group": "P6_3/mmc", "property": "Bader charges", "method": {"name": "r²SCAN, with Bader's analysis of the density", "program": "our DFT code", "known_error": "In our tests on over 100 crystals, our DFT code's and VASP's mean charges of an element differed by 0.01 e in the median, and by about 0.3 e at most, in perchlorates, where our DFT code's match a calculation with all the electrons."}, "notes": ["A Bader charge is not an oxidation state: in a salt it's usually smaller, and in an alloy it also counts how the atoms share the space.", "Our own script averages the atoms' charges, and gives any maximum of the density on a bond between two like atoms of a non-metal or metalloid to those atoms.", "Electrons between the atoms, as in an electride, count as an atom's unless the density has a maximum there."], "values": {"mean_charges_e": {"Zr": 1.2, "Ag": -0.84, "In": -0.35}, "mean_basin_volumes_Å3": {"Zr": 17.2, "Ag": 21.8, "In": 22.3}}, "structure": {"cell": {"a": 4.763, "c": 6.238}, "sites": [["Zr", "2a", 0, 0, 0], ["Ag", "2c", "1/3", "2/3", 0.25], ["In", "2d", "1/3", "2/3", 0.75]], "relaxed_in": "r²SCAN", "starting_structure": "a calculated one from the Alexandria database"}, "ground_state": {"method": "r²SCAN", "program": "our DFT code", "energy_above_hull_meV_per_atom": 50, "magnetic_order": "none"}, "notes_on_the_results": {"notes": ["The remaining notes are on the crystal's structure and ground state.", "Another structure of this formula, one from Alexandria in space group Cmcm, lies 11 meV per atom below the crystal."]}, "run_times": {"this_property": ["Our DFT code, r²SCAN single point with Bader charges (6 atoms, 968 k-points): 18 s on 4 vCPUs (Intel Xeon)."]}}